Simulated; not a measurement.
{"formula": "EuIr2P2", "space_group": "P3_221", "property": "magnetic ground state among collinear orders", "method": {"name": "r²SCAN", "program": "dft", "known_error": "On compounds whose moments are Eu's in our tests, it told rightly whether a magnet has a net moment or is an antiferromagnet in 40 of 65, gave a net moment to 25 of the 51 antiferromagnets, and gave moments to all 6 that have no magnetic order. Its competing phases and elements may have used one too. Put on one zero, their energies agreed within 0.13 meV per atom in nine of ten, but about one magnetic run in fifty ended in another state."}, "notes": ["The moments are spins alone, and a site's is that within a sphere whose radius is about 0.4 of its atom's shortest bond.", "The values with spin–orbit coupling rest on a further run, with no atom moved and the spins started along c. All the others leave it out.", "r²SCAN can make the volume of a compound of divalent Eu 5% too small.", "r²SCAN puts europium's filled 4f states too high, so the real gap may be much wider than r²SCAN's.", "The ground state's band edges weren't searched for again with spin–orbit coupling, so its gap with that may be too wide. The ground state's two gaps alone don't show whether spin–orbit coupling has inverted the bands.", "With spin–orbit coupling a gap in r²SCAN is usually too narrow, unless the bands are inverted, so it needn't be nearer the real one than the gap without."], "caution": "Some of these results are doubtful; see the notes after them.", "values": {"magnetic_order": "antiferromagnetic", "kind_of_order_is_decided_in_this_method": true, "net_moment_μB_per_formula_unit": 0.0, "site_moments_μB": {"Eu": [6.75, -6.75]}, "with_spin_orbit": {"sizes_of_spin_moments_μB": {"Eu": 6.71}}, "without_it_on_the_same_k_points": {"sizes_of_spin_moments_μB": {"Eu": 6.75}}, "list_of_orders": [{"order": "the ground state's order (spins opposed in 1/3 of the Eu–Eu pairs at 4.26 Å, all at 5.16 Å and 2/3 at 6.68 Å)", "energy_meV_per_magnetic_atom": -3.0}, {"order": "spins opposed in 1/3 of the Eu–Eu pairs at 4.26 Å, 1/3 at 5.16 Å and 2/3 at 6.68 Å", "energy_meV_per_magnetic_atom": -2.5}, {"order": "spins opposed in 1/3 of the Eu–Eu pairs at 4.26 Å, 1/3 at 5.16 Å and none at 6.68 Å", "energy_meV_per_magnetic_atom": -1.6}, {"order": "spins opposed in 1/3 of the Eu–Eu pairs at 4.26 Å, 2/3 at 5.16 Å and 2/3 at 6.68 Å", "energy_meV_per_magnetic_atom": -1.6}, {"order": "spins opposed in all of the Eu–Eu pairs at 4.26 Å, all at 5.16 Å and none at 6.68 Å", "energy_meV_per_magnetic_atom": -1.2}, {"order": "parallel spins", "energy_meV_per_magnetic_atom": 0}]}, "structure": {"cell": {"a": 6.679, "c": 7.08}, "sites": [["Eu", "3a", 0.3964, 0, "2/3"], ["Ir", "3a", 0.8687, 0, "2/3"], ["Ir", "3b", 0.4882, 0, "1/6"], ["P", "6c", 0.1194, 0.7797, 0.0433]], "relaxed_in": "r²SCAN", "starting_structure": "a calculated one from the Materials Project"}, "measured": ["The measured magnetic order is antiferromagnetic, by magnetisation and heat capacity, on polycrystals and single crystals, at low temperature (Franco and Geibel, Physical Review B, 2021).", "A real order can be non-collinear, or repeat over a longer distance than any of the few arrangements that are calculated."], "ground_state": {"method": "r²SCAN", "program": "dft", "energy_above_hull_meV_per_atom": 0}, "notes_on_the_results": {"notes": ["By their coarse meshes of k-points, the list's energies can be several meV off.", "Spins are opposed in 1/3 of the Eu–Eu pairs at 4.26 Å and in all at 5.16 Å. The spins form (101) layers 1.2 to 2.1 Å apart, three up and three down.", "This is the lowest state found from nine collinear starts. The list's distances and energies, per Eu, are from rougher runs with fewer k-points, on the structure relaxed from parallel spins. With the full k-points, and relaxed only where that promised a gain, this state lies 3.1 meV per Eu below parallel spins. Relaxing this order promised next to no gain, so its structure is the one to which the parallel start relaxed. The list leaves out further states, from −1.1 up."]}}